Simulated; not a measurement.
{"material": "TaGe₂ on 6H-SiC(0001)", "family": "contacts to silicon carbide", "design": {"semiconductor": "6H-SiC", "face": "(0001)", "contact": "TaGe2"}, "name": "TaGe₂ on 6H-SiC(0001)", "semiconductor": "6H-SiC", "semiconductor_face": "(0001)", "contact": "TaGe2", "contact_structure": "CrSi₂ type", "contact_space_group": "P6_222", "spin": "none, so any magnetic order is left out", "terminating_element": null, "segregated_element": null, "method": "Periodic cells of alternating semiconductor and contact, each with two interfaces and its own orientation of the contact, which takes the strain. The learned potential PET-MAD chose each cell's endings and arrangement. Our DFT code then relaxed all but the semiconductor's middle in r²SCAN (PAW, 480 eV). A barrier joins r²SCAN's Fermi level to the bulk's HSE06 band edges through the electrostatic potential in that middle, with spin–orbit coupling in the valence edge. It is the named face's, and the interface energy is the mean of that face's and the opposite one's. The interface energy is against the bulk semiconductor and the strained contact, whose strain energy is the learned potential's, at the chemical potentials given, which are in the middle of any range that is left free, and against the pure element for any added atoms. That with no reservoir has each cell at the potentials that favour it least, of those that the two crystals allow. A relaxation has settled once its forces are under 0.12 eV/Å and the next step promises under 0.03 eV, or once they are under 0.35 eV/Å and two steps have gained under 0.03 eV.", "check_against_measurements": {"summary": "This method failed its comparison with measurements on such contacts. Against 8 published barriers of cleanly laid or reacted contacts on bare 6H-SiC, it was 0.39 eV off (root mean square), and 0.18 eV too high on average. Seven more, on oxygen-covered 3C-SiC, were 0.71 eV too low. Over all 15, the difference between two contacts was 0.51 eV off, which is worse than the 0.41 eV of predicting none, and had the right sign in only 12 of 23 pairs that differ by 0.2 eV or more. Most compounds, and interface energies, are unchecked. The calculated gaps are 0.11 to 0.14 eV under the measured ones in Hara's thesis (Kyoto University). So these values are this method's, and aren't known to be a real contact's.", "properties": {}}, "notes": ["on this polar face the barrier is rough, as the potential's slope in the semiconductor's middle is followed in a straight line to the face", "every interface is clean and at 0 K; the search lets the outer 3 to 4 Å of each crystal mix, which for a reactive metal can take up most or all of the contact, as that may be only 11 Å thick", "the search is short and can miss the lowest arrangement, and the barriers have no image lowering or band bending", "the k-mesh is shifted to leave out the zone's centre, so states at a band's very edge aren't sampled; a negative barrier means that the Fermi level lies in the band, and its size is rough", "VASP supplied the band edges' small steps from the k-mesh to the true extrema, and the spin–orbit shift", "the search could add or remove outer atoms, so the element that meets the contact needn't be the one that usually ends this face"], "electron_barrier_eV": 1.09, "hole_barrier_eV": 1.82, "hse06_band_gap_eV": 2.91, "interface_energy_J_per_m2": 2.32, "interface_energy_with_no_reservoir_J_per_m2": 2.4, "values_are": "means over the cells", "cells_without_a_result": 0, "barrier_standard_error_eV": 0.19, "barrier_standard_error_is": "from the 0.27 eV by which such a contact's cells usually scatter", "chemical_potentials_against_the_elements_eV": {"Si": -0.36, "C": -0.36, "Ta": -0.3, "Ge": -0.15}, "cells": [{"contact_face": "(0001)", "contact_strains_percent": [-5.4, -5.4], "area_angstrom2": 57.4, "formula": "C63Ge48Si63Ta22", "electron_barrier_eV": 1.08, "hole_barrier_eV": 1.83, "interface_energy_J_per_m2": 2.33, "rough_electron_barrier_at_the_opposite_face_eV": 1.58, "k_mesh": [4, 4, 1], "largest_force_eV_per_angstrom": 0.06, "relaxation_settled": true, "thickest_mixed_layer_angstrom": 0.0, "contact_atoms": 70, "contact_atoms_over_3.6_angstrom_from_the_semiconductors": 54, "structure_from_the_learned_potential": {"lattice_angstrom": [[-1.538, 7.993, 0.0], [-6.153, -5.329, 0.0], [3.644, -1.349, 41.482]], "species": ["Ge", "Ge", "Ge", "Ge", "Ge", "Ge", "Ta", "Ta", "Ta", "Ta", "Ge", "Ge", "Ge", "Ge", "Ge", "Ge", "C", "C", "C", "C", "C", "C", "C", "Si", "Si", "Si", "Si", "Si", "Si", "Si", "C", "C", "C", "C", "C", "C", "C", "Si", "Si", "Si", "Si", "Si", "Si", "Si", "C", "C", "C", "C", "C", "C", "C", "Si", "Si", "Si", "Si", "Si", "Si", "Si", "C", "C", "C", "C", "C", "C", "C", "Si", "Si", "Si", "Si", "Si", "Si", "Si", "C", "C", "C", "C", "C", "C", "C", "Si", "Si", "Si", "Si", "Si", "Si", "Si", "C", "C", "C", "C", "C", "C", "C", "Si", "Si", "Si", "Si", "Si", "Si", "Si", "C", "C", "C", "C", "C", "C", "C", "Si", "Si", "Si", "Si", "Si", "Si", "Si", "C", "C", "C", "C", "C", "C", "C", "Si", "Si", "Si", "Si", "Si", "Si", "Si", "C", "C", "C", "C", "C", "C", "C", "Si", "Si", "Si", "Si", "Si", "Si", "Si", "Ge", "Ge", "Ge", "Ge", "Ta", "Ge", "Ge", "Ta", "Ta", "Ta", "Ta", "Ge", "Ta", "Ge", "Ge", "Ge", "Ge", "Ge", "Ge", "Ge", "Ge", "Ta", "Ta", "Ta", "Ge", "Ge", "Ge", "Ge", "Ge", "Ge", "Ge", "Ge", "Ge", "Ta", "Ta", "Ta", "Ge", "Ge", "Ge", "Ta", "Ta", "Ta", "Ge", "Ge", "Ge", "Ge", "Ge", "Ge", "Ta", "Ta", "Ta", "Ge", "Ge", "Ge"], "cartesian_positions_angstrom": [[-2.845, 6.682, -14.87], [-6.37, 0.42, -14.868], [-4.342, 2.22, -14.868], [-4.882, 4.89, -14.855], [-1.831, 1.436, -14.566], [-5.855, -2.315, -14.564], [-2.324, 4.008, -14.873], [-6.904, 3.101, -14.864], [-3.837, -0.439, -14.68], [-1.535, 6.214, -12.647], [-1.341, 0.45, -12.354], [-6.312, -1.343, -12.334], [-3.299, 3.931, -12.382], [-5.893, 3.183, -12.379], [-4.857, 0.822, -12.327], [-2.841, -1.717, -12.322], [-1.534, 0.887, -10.394], [-6.159, -1.783, -10.376], [-1.543, 6.221, -10.394], [-3.088, 3.57, -10.388], [-6.137, 3.533, -10.384], [-4.609, 0.867, -10.333], [-3.091, -1.759, -10.32], [-6.144, -3.56, -9.813], [-3.074, 1.781, -9.811], [-1.549, 4.464, -9.779], [-1.522, -0.898, -9.744], [-6.171, 1.755, -9.756], [-4.62, -0.893, -9.739], [-4.625, 4.446, -9.75], [-6.149, -3.556, -7.9], [-3.072, 1.779, -7.898], [-1.542, 4.44, -7.876], [-1.538, -0.885, -7.857], [-4.623, -0.892, -7.854], [-6.154, 1.774, -7.863], [-4.618, 4.44, -7.865], [-1.536, 2.662, -7.255], [-6.151, -5.326, -7.239], [-3.079, 0.004, -7.242], [-3.077, 5.328, -7.235], [-4.612, 2.66, -7.244], [-4.62, -2.669, -7.236], [-6.16, -0.001, -7.233], [-4.618, -2.667, -5.342], [-6.157, -0.0, -5.34], [-3.079, 0.002, -5.346], [-4.613, 2.662, -5.347], [-0.0, 0.003, -5.344], [-1.538, 2.662, -5.353], [-3.078, 5.329, -5.342], [-6.155, -3.552, -4.72], [-1.54, 4.438, -4.722], [-4.616, -0.888, -4.722], [-6.153, 1.777, -4.722], [-1.539, -0.886, -4.722], [-3.076, 1.777, -4.722], [-4.615, 4.439, -4.722], [-6.153, -3.553, -2.831], [-1.538, 4.441, -2.831], [-4.615, -0.888, -2.831], [-6.153, 1.776, -2.831], [-1.538, -0.888, -2.831], [-3.077, 1.776, -2.831], [-4.615, 4.441, -2.831], [-1.538, 0.888, -2.204], [-3.077, 3.553, -2.204], [-6.153, -1.776, -2.204], [-1.538, 6.217, -2.204], [-3.077, -1.776, -2.204], [-4.615, 0.888, -2.204], [-6.153, 3.553, -2.204], [-1.538, 0.888, -0.317], [-3.077, 3.553, -0.317], [-6.153, -1.776, -0.317], [-1.538, 6.217, -0.317], [-3.077, -1.776, -0.317], [-4.615, 0.888, -0.317], [-6.153, 3.553, -0.317], [-4.615, -2.664, 0.314], [-6.153, 0.0, 0.314], [-3.077, 0.0, 0.314], [-4.615, 2.664, 0.314], [0.0, 0.0, 0.314], [-1.538, 2.664, 0.314], [-3.077, 5.329, 0.314], [-4.615, -2.664, 2.206], [-6.153, 0.0, 2.206], [-3.077, 0.0, 2.206], [-4.615, 2.664, 2.206], [0.0, 0.0, 2.206], [-1.538, 2.664, 2.206], [-3.077, 5.329, 2.206], [-1.538, 0.888, 2.831], [-3.077, 3.553, 2.831], [-6.153, -1.776, 2.831], [-1.538, 6.217, 2.831], [-3.077, -1.776, 2.831], [-4.615, 0.888, 2.831], [-6.153, 3.553, 2.831], [-1.537, 0.894, 4.723], [-3.079, 3.553, 4.726], [-6.151, -1.77, 4.722], [-1.54, 6.218, 4.718], [-3.079, -1.778, 4.721], [-4.612, 0.886, 4.724], [-6.157, 3.553, 4.721], [-6.152, -3.543, 5.346], [-1.538, 4.442, 5.344], [-4.611, -0.889, 5.356], [-6.152, 1.774, 5.338], [-1.542, -0.885, 5.337], [-3.076, 1.776, 5.355], [-4.622, 4.439, 5.347], [-1.542, -0.885, 7.221], [-6.154, 1.773, 7.225], [-1.536, 4.443, 7.235], [-3.076, 1.774, 7.251], [-6.154, -3.534, 7.244], [-4.629, 4.44, 7.246], [-4.606, -0.891, 7.263], [-7.695, 2.672, 7.823], [-3.08, 5.331, 7.834], [-4.62, 2.656, 7.869], [-6.15, 0.003, 7.861], [-1.548, 2.674, 7.884], [-4.619, -2.661, 7.888], [-3.063, 0.0, 7.898], [-0.01, 0.016, 9.69], [-3.077, 5.324, 9.713], [-4.628, 2.655, 9.766], [-1.552, 2.678, 9.785], [-6.145, 0.014, 9.768], [-3.042, -0.011, 9.812], [-4.617, -2.662, 9.876], [-6.212, 1.802, 10.363], [-4.58, 4.424, 10.362], [-6.192, -3.576, 10.382], [-1.546, 4.483, 10.395], [-1.467, -0.93, 10.408], [-4.6, -0.851, 10.425], [-3.086, 1.777, 10.502], [-5.798, 2.62, 12.726], [-0.747, 0.921, 12.747], [-3.777, 4.391, 12.734], [-1.207, 3.561, 12.779], [-4.787, -2.65, 12.672], [-5.284, 0.015, 12.818], [-2.744, -0.889, 12.816], [-1.744, 6.21, 12.878], [-3.246, 1.768, 13.109], [-5.579, -4.902, 15.101], [-2.505, 3.975, 15.13], [-5.081, 4.847, 15.056], [-4.049, -0.46, 15.193], [-6.08, -2.206, 15.1], [-1.498, -1.329, 15.118], [-6.591, 0.39, 15.148], [-4.602, 2.236, 15.226], [-1.938, 1.284, 15.234], [-0.474, -0.458, 17.436], [-3.561, 3.109, 17.449], [-5.103, -1.348, 17.461], [-2.508, -2.236, 17.438], [-5.587, 1.315, 17.478], [-0.961, 2.208, 17.48], [-1.452, 4.859, 17.445], [-2.987, 0.426, 17.466], [-6.072, 3.978, 17.439], [-3.811, 4.412, 19.756], [-5.342, -0.035, 19.764], [-0.726, 0.848, 19.756], [-5.815, 2.677, 19.761], [-1.205, 3.563, 19.763], [-2.739, -0.888, 19.757], [-1.737, 6.203, 19.755], [-3.275, 1.765, 19.751], [-4.811, -2.677, 19.764], [-6.601, 0.404, 22.063], [-1.994, 1.278, 22.038], [-5.068, 4.837, 22.074], [-5.584, -4.9, 22.059], [-2.504, 3.981, 22.06], [-4.043, -0.459, 22.072], [-1.485, -1.322, 22.063], [-4.554, 2.236, 22.072], [-6.093, -2.198, 22.044], [-0.458, -0.465, 24.394], [-3.566, 3.118, 24.38], [-5.11, -1.331, 24.358], [-2.503, -2.24, 24.358], [-5.586, 1.323, 24.36], [-0.968, 2.207, 24.282], [-1.477, 4.875, 24.4], [-2.975, 0.414, 24.362], [-6.058, 3.955, 24.377]]}, "structure_relaxed_in_r2scan": {"lattice_angstrom": [[-1.538, 7.993, 0.0], [-6.153, -5.329, 0.0], [3.687, -1.358, 41.547]], "species": ["Ge", "Ge", "Ge", "Ge", "Ge", "Ge", "Ta", "Ta", "Ta", "Ta", "Ge", "Ge", "Ge", "Ge", "Ge", "Ge", "C", "C", "C", "C", "C", "C", "C", "Si", "Si", "Si", "Si", "Si", "Si", "Si", "C", "C", "C", "C", "C", "C", "C", "Si", "Si", "Si", "Si", "Si", "Si", "Si", "C", "C", "C", "C", "C", "C", "C", "Si", "Si", "Si", "Si", "Si", "Si", "Si", "C", "C", "C", "C", "C", "C", "C", "Si", "Si", "Si", "Si", "Si", "Si", "Si", "C", "C", "C", "C", "C", "C", "C", "Si", "Si", "Si", "Si", "Si", "Si", "Si", "C", "C", "C", "C", "C", "C", "C", "Si", "Si", "Si", "Si", "Si", "Si", "Si", "C", "C", "C", "C", "C", "C", "C", "Si", "Si", "Si", "Si", "Si", "Si", "Si", "C", "C", "C", "C", "C", "C", "C", "Si", "Si", "Si", "Si", "Si", "Si", "Si", "C", "C", "C", "C", "C", "C", "C", "Si", "Si", "Si", "Si", "Si", "Si", "Si", "Ge", "Ge", "Ge", "Ge", "Ta", "Ge", "Ge", "Ta", "Ta", "Ta", "Ta", "Ge", "Ta", "Ge", "Ge", "Ge", "Ge", "Ge", "Ge", "Ge", "Ge", "Ta", "Ta", "Ta", "Ge", "Ge", "Ge", "Ge", "Ge", "Ge", "Ge", "Ge", "Ge", "Ta", "Ta", "Ta", "Ge", "Ge", "Ge", "Ta", "Ta", "Ta", "Ge", "Ge", "Ge", "Ge", "Ge", "Ge", "Ta", "Ta", "Ta", "Ge", "Ge", "Ge"], "cartesian_positions_angstrom": [[-2.918, 6.663, -14.852], [-6.402, 0.405, -14.856], [-4.392, 2.224, -14.838], [-4.926, 4.853, -14.833], [-1.882, 1.42, -14.576], [-5.915, -2.331, -14.561], [-2.365, 4.001, -14.879], [-6.964, 3.077, -14.826], [-3.887, -0.46, -14.427], [-1.562, 6.204, -12.676], [-1.352, 0.456, -12.343], [-6.335, -1.346, -12.315], [-3.307, 3.904, -12.37], [-5.904, 3.205, -12.36], [-4.872, 0.852, -12.282], [-2.853, -1.749, -12.277], [-1.541, 0.893, -10.389], [-6.151, -1.782, -10.369], [-1.544, 6.227, -10.396], [-3.078, 3.58, -10.384], [-6.142, 3.531, -10.378], [-4.619, 0.872, -10.322], [-3.084, -1.761, -10.311], [-6.142, -3.56, -9.809], [-3.079, 1.791, -9.804], [-1.544, 4.474, -9.768], [-1.515, -0.899, -9.739], [-6.179, 1.756, -9.742], [-4.613, -0.89, -9.731], [-4.621, 4.442, -9.742], [-6.149, -3.556, -7.895], [-3.071, 1.781, -7.893], [-1.538, 4.441, -7.868], [-1.536, -0.88, -7.852], [-4.622, -0.892, -7.85], [-6.154, 1.776, -7.852], [-4.615, 4.44, -7.858], [-1.534, 2.663, -7.254], [-6.15, -5.324, -7.234], [-3.078, 0.006, -7.242], [-3.075, 5.331, -7.235], [-4.611, 2.66, -7.242], [-4.619, -2.668, -7.237], [-6.157, -0.0, -7.229], [-4.616, -2.666, -5.342], [-6.155, -0.0, -5.337], [-3.077, 0.004, -5.344], [-4.611, 2.663, -5.345], [0.002, 0.003, -5.34], [-1.537, 2.664, -5.351], [-3.076, 5.329, -5.341], [-6.154, -3.552, -4.72], [-1.538, 4.44, -4.72], [-4.615, -0.888, -4.721], [-6.152, 1.777, -4.72], [-1.538, -0.886, -4.722], [-3.075, 1.778, -4.721], [-4.615, 4.44, -4.721], [-6.153, -3.553, -2.831], [-1.538, 4.441, -2.831], [-4.615, -0.888, -2.831], [-6.153, 1.776, -2.831], [-1.538, -0.888, -2.831], [-3.077, 1.776, -2.831], [-4.615, 4.441, -2.831], [-1.538, 0.888, -2.204], [-3.077, 3.553, -2.204], [-6.153, -1.776, -2.204], [-1.538, 6.217, -2.204], [-3.077, -1.776, -2.204], [-4.615, 0.888, -2.204], [-6.153, 3.553, -2.204], [-1.538, 0.888, -0.317], [-3.077, 3.553, -0.317], [-6.153, -1.776, -0.317], [-1.538, 6.217, -0.317], [-3.077, -1.776, -0.317], [-4.615, 0.888, -0.317], [-6.153, 3.553, -0.317], [-4.615, -2.664, 0.314], [-6.153, 0.0, 0.314], [-3.077, 0.0, 0.314], [-4.615, 2.664, 0.314], [0.0, 0.0, 0.314], [-1.538, 2.664, 0.314], [-3.077, 5.329, 0.314], [-4.615, -2.664, 2.206], [-6.153, 0.0, 2.206], [-3.077, 0.0, 2.206], [-4.615, 2.664, 2.206], [0.0, 0.0, 2.206], [-1.538, 2.664, 2.206], [-3.077, 5.329, 2.206], [-1.538, 0.888, 2.831], [-3.077, 3.553, 2.831], [-6.153, -1.776, 2.831], [-1.538, 6.217, 2.831], [-3.077, -1.776, 2.831], [-4.615, 0.888, 2.831], [-6.153, 3.553, 2.831], [-1.537, 0.895, 4.722], [-3.078, 3.552, 4.728], [-6.149, -1.77, 4.72], [-1.54, 6.218, 4.718], [-3.078, -1.777, 4.721], [-4.61, 0.886, 4.725], [-6.157, 3.552, 4.719], [-6.152, -3.541, 5.346], [-1.535, 4.442, 5.348], [-4.61, -0.888, 5.358], [-6.151, 1.773, 5.34], [-1.541, -0.883, 5.339], [-3.075, 1.776, 5.362], [-4.623, 4.44, 5.345], [-1.54, -0.882, 7.217], [-6.15, 1.775, 7.222], [-1.532, 4.444, 7.237], [-3.075, 1.771, 7.26], [-6.155, -3.534, 7.24], [-4.628, 4.44, 7.24], [-4.607, -0.888, 7.269], [-7.691, 2.673, 7.825], [-3.078, 5.335, 7.829], [-4.619, 2.658, 7.875], [-6.15, 0.009, 7.874], [-1.547, 2.674, 7.894], [-4.619, -2.662, 7.882], [-3.057, -0.006, 7.912], [-0.007, 0.025, 9.677], [-3.083, 5.326, 9.694], [-4.632, 2.656, 9.766], [-1.555, 2.69, 9.796], [-6.145, 0.026, 9.786], [-3.036, -0.023, 9.83], [-4.623, -2.66, 9.873], [-6.216, 1.825, 10.379], [-4.578, 4.426, 10.348], [-6.204, -3.578, 10.384], [-1.556, 4.495, 10.414], [-1.439, -0.938, 10.432], [-4.608, -0.85, 10.443], [-3.092, 1.774, 10.527], [-5.839, 2.618, 12.725], [-0.772, 0.871, 12.753], [-3.731, 4.31, 12.666], [-1.22, 3.515, 12.803], [-4.819, -2.691, 12.644], [-5.245, -0.011, 12.854], [-2.782, -0.956, 12.865], [-1.776, 6.159, 12.903], [-3.237, 1.737, 13.131], [-5.584, -4.943, 15.118], [-2.512, 3.941, 15.192], [-5.091, 4.816, 15.038], [-4.061, -0.486, 15.261], [-6.097, -2.234, 15.132], [-1.514, -1.362, 15.145], [-6.598, 0.36, 15.167], [-4.591, 2.202, 15.25], [-1.955, 1.252, 15.268], [-0.478, -0.484, 17.459], [-3.573, 3.075, 17.488], [-5.104, -1.382, 17.504], [-2.519, -2.268, 17.512], [-5.593, 1.283, 17.532], [-0.966, 2.188, 17.539], [-1.459, 4.838, 17.479], [-2.989, 0.397, 17.512], [-6.076, 3.959, 17.457], [-3.817, 4.382, 19.799], [-5.346, -0.06, 19.819], [-0.727, 0.819, 19.799], [-5.831, 2.649, 19.798], [-1.213, 3.54, 19.804], [-2.751, -0.917, 19.811], [-1.745, 6.175, 19.793], [-3.279, 1.742, 19.803], [-4.819, -2.708, 19.814], [-6.624, 0.383, 22.125], [-2.0, 1.248, 22.095], [-5.077, 4.818, 22.139], [-5.592, -4.92, 22.105], [-2.51, 3.949, 22.093], [-4.049, -0.483, 22.134], [-1.48, -1.35, 22.126], [-4.563, 2.205, 22.138], [-6.099, -2.218, 22.099], [-0.458, -0.493, 24.486], [-3.564, 3.093, 24.456], [-5.123, -1.351, 24.444], [-2.514, -2.274, 24.431], [-5.587, 1.308, 24.434], [-0.975, 2.181, 24.317], [-1.494, 4.853, 24.487], [-2.978, 0.393, 24.459], [-6.074, 3.931, 24.442]]}}, {"contact_face": "(0001)", "contact_strains_percent": [-5.4, -5.4], "area_angstrom2": 57.4, "formula": "C63Ge36Si63Ta16", "electron_barrier_eV": 1.1, "hole_barrier_eV": 1.81, "interface_energy_J_per_m2": 2.31, "rough_electron_barrier_at_the_opposite_face_eV": 1.57, "k_mesh": [4, 4, 1], "largest_force_eV_per_angstrom": 0.175, "relaxation_settled": true, "thickest_mixed_layer_angstrom": 0.0, "contact_atoms": 52, "contact_atoms_over_3.6_angstrom_from_the_semiconductors": 36, "structure_from_the_learned_potential": {"lattice_angstrom": [[-1.538, -7.993, 0.0], [6.153, -5.329, 0.0], [-2.385, 4.171, 36.85]], "species": ["Ge", "Ge", "Ta", "Ta", "Ge", "Ge", "Ta", "Ge", "Ge", "Ta", "Ge", "Ge", "Ge", "Ge", "Ge", "Ge", "C", "C", "C", "C", "C", "C", "C", "Si", "Si", "Si", "Si", "Si", "Si", "Si", "C", "C", "C", "C", "C", "C", "C", "Si", "Si", "Si", "Si", "Si", "Si", "Si", "C", "C", "C", "C", "C", "C", "C", "Si", "Si", "Si", "Si", "Si", "Si", "Si", "C", "C", "C", "C", "C", "C", "C", "Si", "Si", "Si", "Si", "Si", "Si", "Si", "C", "C", "C", "C", "C", "C", "C", "Si", "Si", "Si", "Si", "Si", "Si", "Si", "C", "C", "C", "C", "C", "C", "C", "Si", "Si", "Si", "Si", "Si", "Si", "Si", "C", "C", "C", "C", "C", "C", "C", "Si", "Si", "Si", "Si", "Si", "Si", "Si", "C", "C", "C", "C", "C", "C", "C", "Si", "Si", "Si", "Si", "Si", "Si", "Si", "C", "C", "C", "C", "C", "C", "C", "Si", "Si", "Si", "Si", "Si", "Si", "Si", "Ge", "Ge", "Ge", "Ge", "Ta", "Ge", "Ge", "Ta", "Ta", "Ta", "Ta", "Ta", "Ge", "Ge", "Ge", "Ge", "Ge", "Ge", "Ta", "Ta", "Ta", "Ge", "Ge", "Ge", "Ge", "Ge", "Ge", "Ge", "Ge", "Ge", "Ge", "Ge", "Ge", "Ta", "Ta", "Ta"], "cartesian_positions_angstrom": [[3.276, -10.228, -14.878], [-0.25, -3.973, -14.877], [3.819, -7.543, -14.822], [-0.803, -6.658, -14.815], [1.79, -5.786, -14.811], [1.232, -8.414, -14.797], [2.28, -3.102, -14.696], [0.296, -1.269, -14.57], [4.263, -4.94, -14.574], [4.594, -9.766, -12.653], [1.799, -9.852, -12.358], [1.265, -4.379, -12.348], [0.231, -6.749, -12.348], [-0.238, -2.19, -12.344], [2.803, -7.452, -12.35], [3.274, -12.031, -12.336], [-0.011, -1.773, -10.394], [4.615, -9.767, -10.396], [4.628, -4.453, -10.38], [0.01, -7.085, -10.366], [3.059, -7.125, -10.364], [1.528, -9.79, -10.351], [1.55, -4.424, -10.336], [-0.005, -8.878, -9.813], [4.603, -6.224, -9.8], [4.625, -11.521, -9.77], [3.09, -8.906, -9.757], [3.08, -3.559, -9.755], [-0.02, -3.562, -9.749], [1.547, -6.208, -9.74], [-0.005, -8.882, -7.9], [4.61, -6.22, -7.893], [4.616, -11.547, -7.871], [3.084, -3.556, -7.864], [3.073, -8.885, -7.864], [-0.002, -3.549, -7.861], [1.539, -6.214, -7.858], [6.151, -5.332, -7.253], [1.54, -2.661, -7.245], [1.533, -7.997, -7.244], [4.61, -7.992, -7.24], [3.08, -10.66, -7.233], [3.08, -5.33, -7.235], [-0.002, -5.328, -7.233], [3.077, -10.659, -5.34], [1.534, -7.995, -5.347], [-0.001, -5.329, -5.341], [4.613, -7.991, -5.344], [3.077, -5.33, -5.342], [1.539, -2.663, -5.347], [-0.002, -0.002, -5.351], [3.076, -3.552, -4.72], [-0.002, -8.882, -4.722], [4.615, -11.548, -4.721], [3.075, -8.881, -4.721], [1.538, -6.218, -4.72], [-0.001, -3.551, -4.722], [4.616, -6.217, -4.72], [3.077, -3.553, -2.831], [0.0, -8.882, -2.831], [4.615, -11.546, -2.831], [3.077, -8.882, -2.831], [1.538, -6.217, -2.831], [0.0, -3.553, -2.831], [4.615, -6.217, -2.831], [1.538, -4.441, -2.204], [0.0, -1.776, -2.204], [4.615, -4.441, -2.204], [1.538, -9.77, -2.204], [0.0, -7.105, -2.204], [4.615, -9.77, -2.204], [3.077, -7.105, -2.204], [1.538, -4.441, -0.317], [0.0, -1.776, -0.317], [4.615, -4.441, -0.317], [1.538, -9.77, -0.317], [0.0, -7.105, -0.317], [4.615, -9.77, -0.317], [3.077, -7.105, -0.317], [3.077, -10.658, 0.314], [1.538, -7.993, 0.314], [0.0, -5.329, 0.314], [4.615, -7.993, 0.314], [3.077, -5.329, 0.314], [1.538, -2.664, 0.314], [0.0, 0.0, 0.314], [3.077, -10.658, 2.206], [1.538, -7.993, 2.206], [0.0, -5.329, 2.206], [4.615, -7.993, 2.206], [3.077, -5.329, 2.206], [1.538, -2.664, 2.206], [0.0, 0.0, 2.206], [1.538, -4.441, 2.831], [0.0, -1.776, 2.831], [4.615, -4.441, 2.831], [1.538, -9.77, 2.831], [0.0, -7.105, 2.831], [4.615, -9.77, 2.831], [3.077, -7.105, 2.831], [1.537, -4.437, 4.721], [-0.004, -1.779, 4.723], [4.619, -4.442, 4.725], [1.539, -9.768, 4.718], [0.0, -7.102, 4.721], [4.614, -9.774, 4.721], [3.076, -7.102, 4.727], [3.08, -3.552, 5.339], [-0.004, -8.879, 5.337], [4.618, -11.548, 5.356], [3.078, -8.882, 5.344], [1.535, -6.21, 5.347], [-0.007, -3.557, 5.347], [4.616, -6.217, 5.357], [-0.002, -8.878, 7.22], [3.08, -3.551, 7.226], [3.078, -8.884, 7.234], [4.618, -6.214, 7.254], [-0.014, -3.56, 7.244], [1.533, -6.203, 7.245], [4.622, -11.552, 7.263], [1.532, -2.663, 7.824], [1.537, -7.991, 7.833], [3.082, -5.32, 7.871], [3.077, -10.661, 7.861], [4.605, -7.988, 7.883], [-0.004, -5.326, 7.887], [0.009, -0.011, 7.9], [1.518, -2.664, 9.692], [1.545, -7.991, 9.711], [3.081, -5.311, 9.768], [4.596, -7.988, 9.784], [3.071, -10.671, 9.77], [0.029, -0.024, 9.814], [-0.001, -5.33, 9.875], [3.024, -3.512, 10.367], [1.575, -6.241, 10.363], [0.0, -3.51, 10.386], [3.04, -8.895, 10.394], [0.074, -8.924, 10.412], [4.592, -11.575, 10.428], [4.611, -6.209, 10.504], [2.5, -4.282, 12.732], [0.355, -2.468, 12.75], [1.975, -6.906, 12.735], [3.983, -8.718, 12.776], [-0.118, -5.179, 12.686], [3.476, -11.412, 12.822], [-0.626, -7.834, 12.823], [1.413, -9.589, 12.881], [4.519, -6.059, 13.112], [1.433, -3.378, 15.106], [2.964, -7.81, 15.126], [4.505, -12.249, 15.192], [0.898, -6.06, 15.078], [5.034, -9.58, 15.093], [0.402, -8.659, 15.128], [2.459, -10.506, 15.148], [3.454, -5.108, 15.239], [5.566, -6.979, 15.234], [0.67, -1.153, 17.469], [2.194, -5.594, 17.489], [3.742, -10.035, 17.457], [4.744, -4.675, 17.465], [0.135, -3.804, 17.428], [1.663, -8.248, 17.457], [4.265, -7.404, 17.44], [-0.335, -6.514, 17.463], [2.735, -2.93, 17.457], [1.908, -6.951, 19.762], [3.469, -11.368, 19.809], [0.379, -2.494, 19.756], [-0.598, -7.812, 19.813], [2.502, -4.239, 19.761], [4.03, -8.703, 19.766], [4.504, -6.038, 19.699], [-0.097, -5.149, 19.713], [1.436, -9.59, 19.802]]}, "structure_relaxed_in_r2scan": {"lattice_angstrom": [[-1.538, -7.993, 0.0], [6.153, -5.329, 0.0], [-2.392, 4.185, 36.914]], "species": ["Ge", "Ge", "Ta", "Ta", "Ge", "Ge", "Ta", "Ge", "Ge", "Ta", "Ge", "Ge", "Ge", "Ge", "Ge", "Ge", "C", "C", "C", "C", "C", "C", "C", "Si", "Si", "Si", "Si", "Si", "Si", "Si", "C", "C", "C", "C", "C", "C", "C", "Si", "Si", "Si", "Si", "Si", "Si", "Si", "C", "C", "C", "C", "C", "C", "C", "Si", "Si", "Si", "Si", "Si", "Si", "Si", "C", "C", "C", "C", "C", "C", "C", "Si", "Si", "Si", "Si", "Si", "Si", "Si", "C", "C", "C", "C", "C", "C", "C", "Si", "Si", "Si", "Si", "Si", "Si", "Si", "C", "C", "C", "C", "C", "C", "C", "Si", "Si", "Si", "Si", "Si", "Si", "Si", "C", "C", "C", "C", "C", "C", "C", "Si", "Si", "Si", "Si", "Si", "Si", "Si", "C", "C", "C", "C", "C", "C", "C", "Si", "Si", "Si", "Si", "Si", "Si", "Si", "C", "C", "C", "C", "C", "C", "C", "Si", "Si", "Si", "Si", "Si", "Si", "Si", "Ge", "Ge", "Ge", "Ge", "Ta", "Ge", "Ge", "Ta", "Ta", "Ta", "Ta", "Ta", "Ge", "Ge", "Ge", "Ge", "Ge", "Ge", "Ta", "Ta", "Ta", "Ge", "Ge", "Ge", "Ge", "Ge", "Ge", "Ge", "Ge", "Ge", "Ge", "Ge", "Ge", "Ta", "Ta", "Ta"], "cartesian_positions_angstrom": [[3.292, -10.25, -14.882], [-0.224, -3.955, -14.882], [3.835, -7.59, -14.803], [-0.765, -6.61, -14.819], [1.799, -5.794, -14.799], [1.266, -8.408, -14.78], [2.3, -3.104, -14.6], [0.315, -1.235, -14.569], [4.291, -4.97, -14.558], [4.615, -9.768, -12.692], [1.792, -9.808, -12.329], [1.289, -4.404, -12.319], [0.205, -6.714, -12.345], [-0.198, -2.199, -12.319], [2.83, -7.473, -12.341], [3.256, -12.003, -12.306], [-0.011, -1.768, -10.386], [4.613, -9.763, -10.397], [4.622, -4.444, -10.372], [0.004, -7.077, -10.376], [3.057, -7.123, -10.372], [1.529, -9.787, -10.347], [1.545, -4.417, -10.334], [-0.003, -8.868, -9.808], [4.597, -6.223, -9.801], [4.626, -11.51, -9.762], [3.097, -8.902, -9.752], [3.071, -3.551, -9.744], [-0.031, -3.563, -9.745], [1.543, -6.208, -9.744], [-0.004, -8.879, -7.897], [4.609, -6.22, -7.892], [4.615, -11.547, -7.866], [3.083, -3.556, -7.859], [3.071, -8.886, -7.859], [-0.002, -3.549, -7.858], [1.538, -6.214, -7.86], [6.151, -5.331, -7.253], [1.539, -2.66, -7.246], [1.532, -7.996, -7.244], [4.609, -7.992, -7.24], [3.079, -10.66, -7.232], [3.079, -5.331, -7.237], [-0.003, -5.329, -7.233], [3.077, -10.659, -5.339], [1.534, -7.995, -5.346], [-0.001, -5.329, -5.341], [4.612, -7.991, -5.344], [3.077, -5.331, -5.343], [1.538, -2.663, -5.347], [-0.002, -0.003, -5.351], [3.076, -3.552, -4.721], [-0.002, -8.882, -4.722], [4.615, -11.549, -4.721], [3.074, -8.881, -4.721], [1.538, -6.218, -4.721], [-0.002, -3.551, -4.722], [4.615, -6.217, -4.72], [3.077, -3.553, -2.831], [0.0, -8.882, -2.831], [4.615, -11.546, -2.831], [3.077, -8.882, -2.831], [1.538, -6.217, -2.831], [0.0, -3.553, -2.831], [4.615, -6.217, -2.831], [1.538, -4.441, -2.204], [0.0, -1.776, -2.204], [4.615, -4.441, -2.204], [1.538, -9.77, -2.204], [0.0, -7.105, -2.204], [4.615, -9.77, -2.204], [3.077, -7.105, -2.204], [1.538, -4.441, -0.317], [0.0, -1.776, -0.317], [4.615, -4.441, -0.317], [1.538, -9.77, -0.317], [0.0, -7.105, -0.317], [4.615, -9.77, -0.317], [3.077, -7.105, -0.317], [3.077, -10.658, 0.314], [1.538, -7.993, 0.314], [0.0, -5.329, 0.314], [4.615, -7.993, 0.314], [3.077, -5.329, 0.314], [1.538, -2.664, 0.314], [0.0, 0.0, 0.314], [3.077, -10.658, 2.206], [1.538, -7.993, 2.206], [0.0, -5.329, 2.206], [4.615, -7.993, 2.206], [3.077, -5.329, 2.206], [1.538, -2.664, 2.206], [0.0, 0.0, 2.206], [1.538, -4.441, 2.831], [0.0, -1.776, 2.831], [4.615, -4.441, 2.831], [1.538, -9.77, 2.831], [0.0, -7.105, 2.831], [4.615, -9.77, 2.831], [3.077, -7.105, 2.831], [1.534, -4.437, 4.719], [-0.008, -1.78, 4.72], [4.616, -4.445, 4.724], [1.537, -9.77, 4.717], [-0.001, -7.104, 4.718], [4.61, -9.777, 4.719], [3.074, -7.104, 4.727], [3.078, -3.554, 5.339], [-0.008, -8.883, 5.333], [4.616, -11.552, 5.353], [3.076, -8.885, 5.344], [1.533, -6.209, 5.342], [-0.012, -3.558, 5.343], [4.614, -6.219, 5.36], [-0.011, -8.885, 7.209], [3.076, -3.556, 7.222], [3.073, -8.889, 7.232], [4.613, -6.219, 7.259], [-0.023, -3.56, 7.238], [1.528, -6.205, 7.236], [4.615, -11.556, 7.26], [1.526, -2.67, 7.819], [1.526, -7.996, 7.817], [3.074, -5.323, 7.874], [3.07, -10.666, 7.866], [4.595, -7.993, 7.895], [-0.011, -5.326, 7.874], [0.009, -0.017, 7.904], [1.506, -2.671, 9.672], [1.527, -7.986, 9.677], [3.065, -5.308, 9.768], [4.573, -7.996, 9.804], [3.058, -10.68, 9.774], [0.031, -0.031, 9.817], [-0.015, -5.326, 9.864], [3.0, -3.516, 10.377], [1.559, -6.245, 10.335], [-0.008, -3.499, 10.385], [3.0, -8.9, 10.406], [0.087, -8.941, 10.421], [4.584, -11.58, 10.428], [4.6, -6.2, 10.527], [2.512, -4.269, 12.723], [0.4, -2.449, 12.742], [2.072, -6.929, 12.655], [4.024, -8.709, 12.817], [-0.1, -5.155, 12.666], [3.504, -11.442, 12.834], [-0.623, -7.786, 12.827], [1.472, -9.558, 12.867], [4.547, -6.063, 13.139], [1.456, -3.371, 15.125], [2.989, -7.791, 15.191], [4.528, -12.244, 15.25], [0.933, -6.045, 15.035], [5.043, -9.576, 15.126], [0.42, -8.656, 15.119], [2.481, -10.497, 15.161], [3.476, -5.098, 15.261], [5.598, -6.954, 15.266], [0.694, -1.147, 17.52], [2.211, -5.587, 17.538], [3.755, -10.019, 17.514], [4.77, -4.656, 17.515], [0.162, -3.798, 17.463], [1.689, -8.231, 17.49], [4.287, -7.393, 17.483], [-0.319, -6.496, 17.504], [2.744, -2.927, 17.487], [1.917, -6.94, 19.813], [3.475, -11.349, 19.878], [0.4, -2.479, 19.825], [-0.586, -7.801, 19.872], [2.514, -4.225, 19.813], [4.039, -8.69, 19.826], [4.524, -6.03, 19.754], [-0.095, -5.137, 19.769], [1.447, -9.578, 19.833]]}}], "notes_on_the_results": {"notes": ["the search could add or remove atoms at the chemical potentials given, as if from a reservoir, and the interface energy includes what that gained; had the two crystals been their only source, with pure elements left over, the same cells would give 2.40 J/m², or less if those elements reacted in turn"]}, "run_times": ["structure search with the learned potential PET-MAD, 2 runs (178 to 196 atoms): 730 to 1,069 s each on 16 vCPUs (AMD EPYC).", "r²SCAN relaxation in our DFT code, 2 runs (178 to 196 atoms): 383 to 411 s each on 16 vCPUs (Intel Xeon).", "r²SCAN single point in our DFT code (196 atoms): 1,286 s on 16 vCPUs (Intel Xeon).", "r²SCAN single point in our DFT code (178 atoms): 203 s on 16 vCPUs (Intel Xeon)."]}